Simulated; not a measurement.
{"formula": "Hg2PdF4", "space_group": "Immm", "property": "electric field gradients and quadrupole couplings", "method": {"name": "r²SCAN+rVV10", "program": "dft", "known_error": "These runs use's own PAW data, which differ from the ground state's."}, "notes": ["The gradients are for atoms at rest. Vzz is the tensor's principal value of largest size. A coupling is the size of eQVzz/h, for the isotope's tabulated quadrupole moment Q (Stone, IAEA, INDC(NDS)-0833, 2021).", "Spin–orbit coupling is left out, which can move the gradients at and beside Hg. In our tests it moved some heavy elements' by next to nothing, and Bi's in Bi₂Se₃ by over half.", "We haven't compared a gradient at Hg with measurement, so the known error doesn't cover it.", "The remaining notes are on the crystal's structure and ground state.", "In our tests on compounds of Rh, Ir, Pd, Pt or Au with oxygen or a halogen, the gap in r²SCAN+rVV10 was typically 30 to 50% narrower than HSE06's, which may itself be too wide."], "values": {"sites": {"Hg": {"Vzz_1e21_V_per_m2": -29.5, "asymmetry": 0.1, "Vzz_axis": "along c (towards a neighbouring Hg)", "isotope": "201Hg", "quadrupole_coupling_size_MHz": 276, "highest_NQR_line_MHz": 138}, "Pd": {"Vzz_1e21_V_per_m2": null}, "F": {"Vzz_1e21_V_per_m2": 12.0, "asymmetry": 0.43}}}, "structure": {"cell": {"a": 4.505, "b": 5.653, "c": 9.465}, "sites": [["Hg", "4i", 0, 0, 0.3658], ["Pd", "2a", 0, 0, 0], ["F", "8l", 0, 0.2289, 0.1567]], "relaxed_in": "r²SCAN+rVV10", "starting_structure": "a calculated one, made by putting other elements into a structure from the Materials Project or the Crystallography Open Database and relaxing it with the learned potential PET-OMat"}, "ground_state": {"method": "r²SCAN+rVV10", "program": "dft", "energy_above_hull_meV_per_atom": 74, "magnetic_order": "none"}, "notes_on_the_results": {"notes": ["In 10²¹ V/m², Vzz comes out as −26.6 (asymmetry 0.17) at Pd. That isn't given as a value, since it's what is left of large parts that cancel, on which our codes have disagreed."]}, "run_times": {"this_property": ["r²SCAN+rVV10 single point with electric field gradients (7 atoms, 300 k-points): 13 s on 4 vCPUs (Intel Xeon)."]}}